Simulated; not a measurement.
{"formula": "Sr2GaNbO6", "space_group": "I4/m", "property": "surface energy and band edges", "of": {"face": "(1 0 1)", "termination": "half a plane of Ga, with O at 1.01 Å beneath it as cut"}, "method": {"name": "r²SCAN on a slab, with HSE06 for the band edges that are marked so", "program": "dft", "known_error": "In our tests on ten faces, ionisation energies were on average 0.4 eV off in HSE06 and 0.8 in r²SCAN, and up to 1.1 and 1.7 too low (MgO), and seven faces' affinities 0.3 and 0.4 eV off on average, and up to 0.9 and 1.2; the surface energy is untested."}, "notes": ["The band edges are the crystal's own, and leave out the face's states in the gap.", "The cut leaves half of one plane on each side, and a face that ends in a whole plane can have very different values.", "The cut breaks 22.3 Sr–O (2.64 to 2.95 Å) and 11.1 Ga–O (1.98 Å) bonds per nm², for the two new faces together.", "The slab is bare and stoichiometric. A learned potential (PET-OMat) chose its cut and starting positions, from which r²SCAN relaxed it, with its middle held. A reconstruction may have been missed.", "The remaining notes are on the crystal's structure and ground state.", "In a wide-gap oxide of Ti, V, Nb, Ta, Mo or W, the gap in r²SCAN is typically 0 to 15% below the measured edge of absorption, by our tests."], "structure": {"cell": {"a": 5.562, "c": 7.929}, "sites": [["Sr", "4d", 0, 0.5, 0.25], ["Ga", "2a", 0, 0, 0], ["Nb", "2b", 0, 0, 0.5], ["O", "4e", 0, 0, 0.2501], ["O", "8h", 0.2218, 0.2779, 0]], "relaxed_in": "r²SCAN", "starting_structure": "a calculated one from the Materials Cloud three-dimensional crystals database, as copied in the data set Massive Atomic Diversity", "slab": {"atoms": 100, "thickness_A": 22.8, "surface_cell": {"a": 5.58, "b": 9.65, "gamma": 90.3}}}, "values": {"surface_energy_J_per_m2": 1.5, "ionisation_energy_eV": 5.14, "electron_affinity_eV": 1.24, "ionisation_energy_hse06_eV": 5.8, "electron_affinity_hse06_eV": 0.84, "gap_at_face_eV": 3.11, "filled_surface_states_above_valence_top_eV": 0.15, "empty_surface_states_below_conduction_bottom_eV": 0.65, "tensile_surface_stress_averaged_over_directions_N_per_m": -1.9, "outer_atoms_move_out_from_slab_middle_A": {"Ga": -0.63}}, "ground_state": {"method": "r²SCAN", "program": "dft", "energy_above_hull_meV_per_atom": 0, "magnetic_order": "none"}, "run_times": {"this_property": ["The learned potential PET-OMat, first guess at the structure, which DFT may not use (10 atoms): 14 s on 4 vCPUs (AMD EPYC).", "The learned potential PET-OMat, screening and relaxations of candidate slabs, 4 runs (at most 128 atoms): from 52 s (1 face) to 9.7 min (12 faces) on 16 vCPUs, summing to 14 min.", "r²SCAN relaxation in a fixed cell, 8 runs (cell with vacuum): from 12 s (30 atoms, 9 k-points, 5 steps) to 74 s (100 atoms, 6 k-points, 9 steps) on 16 vCPUs (AMD EPYC), summing to 4.1 min.", "r²SCAN single point, 10 runs: from 10 s (20 atoms, 72 k-points) to 63 s (100 atoms, 12 k-points, cell with vacuum) on 16 vCPUs (AMD EPYC), summing to 3.9 min.", "r²SCAN single point, 6 runs: from 10 s (10 atoms, 108 k-points) to 33 s (40 atoms, 6 k-points, cell with vacuum) on 4 vCPUs (AMD EPYC), summing to 2.1 min.", "r²SCAN single point with band energies, 4 runs (cell with vacuum): from 33 s (50 atoms, 16 k-points, bands at 20 k-points) to 97 s (100 atoms, 12 k-points, bands at 22 k-points) on 16 vCPUs (AMD EPYC), summing to 4.0 min.", "r²SCAN single point with band energies (10 atoms, 4×4×4 k-mesh, bands at 1 k-point): 6 s on 4 vCPUs (AMD EPYC).", "HSE06 single point with band energies (10 atoms, 4×4×4 k-mesh, bands at 4 k-points): 14 s on 16 vCPUs (AMD EPYC).", "HSE06 single point, 4 runs (cell with vacuum): from 2.3 min (30 atoms, 9 k-points) to 39 min (60 atoms, 6 k-points) on 16 vCPUs (AMD EPYC), summing to 52 min.", "Together these used 21 vCPU-hours.", "These runs were for 4 cuts of its faces together."]}}